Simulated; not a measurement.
{"material": "amorphous SiO₂/largely crystalline HfO₂ with an oxide layer of 75% Sc and 25% Zr", "family": "dipole layers between amorphous silica and largely crystalline hafnia", "design": {"dopant": "Sc", "codopant": "Zr", "share": 25}, "added_cations_1e14_per_cm2": {"Sc": 5.44, "Zr": 1.81}, "method": "Learned potentials made this structure. NEP89 quenched the two films, and PET-MAD relaxed them, and then, with every mass set to 25 u, melted the middle of the stack at 5000 K, held it at 3200 K for 4.5 ps, cooled it to 1400 K in 9 ps and then to 100 K, and relaxed it. r²SCAN at 500 eV (PAW, Γ point, dipole correction) then relaxed it for up to 12 steps, towards 0.12 eV/Å. Atoms tagged 0 stayed where the potentials put them, and those tagged 2 moved as one body. The undoped stacks' and crystalline oxides' values were calculated beforehand in the DFT code, with the same PAW files. A threshold shift is the vacuum step of a blank, which is the same stack with a layer of HfO₂, less this stack's.", "check_against_measurements": "This method missed its check: for six elements, differences between mean shifts were 0.32 V off, where 0.25 was allowed and predicting no change gives 0.44. That supports a large change's direction, and not its size. The other quantities are unchecked. Measured with Sc alone, in other stacks: −0.05 V for a whole film of its oxide, with fixed charge taken out (Adachi et al., ECS Transactions 11(4), 157, 2007). No measured shift was compared for Zr.", "limits": "There is no silicon channel, gate metal or fixed charge, and the layer was put at the interface by hand. The potentials have no explicit long-range electrostatics. PET-MAD's energies favour large dipoles more than r²SCAN's do, so it probably exaggerates differences between layers. The slab's free faces can set its gap. The melt's height is fixed by an assumed volume for each oxide, which the added thickness mostly repeats.", "note": "This is one small glass. Its step scatters from glass to glass by 0.6 to 1.2 V, depending on the layer, so only the mean of many is a prediction. A state's shares are as the DFT code divides it among the atoms, and another division would give other shares.", "zero_of_the_shifts": "The blank only adds HfO₂ to HfO₂, which should shift nothing, yet its vacuum step lies 0.26 ± 0.05 V from that of the stack with no layer, for an unknown cause. So the zero of these shifts is unsure by about that much, and those from the blank were mostly more negative than the measured ones. This layer's mean shift is negative from the blank and positive from the stack with no layer, so the calculation doesn't show which way it moves a threshold.", "threshold_shift_of_all_cells_V": {"mean": -0.124, "standard_error": 0.065, "cells": 127, "mean_from_the_stack_with_no_layer": 0.14}, "r2SCAN": {"vacuum_step_hafnia_less_silica_eV": -1.351, "slab_gap_eV": 3.969, "highest_filled_state_shares": {"O": 0.92, "Si": 0.0, "Hf": 0.0, "Zr": 0.02, "Sc": 0.05}, "lowest_empty_state_shares": {"O": 0.31, "Si": 0.01, "Hf": 0.09, "Zr": 0.15, "Sc": 0.43}, "threshold_shift_V": 0.296, "largest_force_left_eV_per_angstrom": 0.071, "dopants": {"Sc": {"effective_coordination_number": 4.55, "oxygen_bond_angstrom": 2.045, "share_of_its_oxygens_on_Si": 0.41, "share_of_its_oxygens_on_Hf": 0.41}, "Zr": {"effective_coordination_number": 4.79, "oxygen_bond_angstrom": 2.057, "share_of_its_oxygens_on_Si": 0.18, "share_of_its_oxygens_on_Hf": 0.64}}, "Si_O_Si_bridges": 43, "oxygens_on_one_Si": 10, "O_O_bonds": 0}, "structure_from_the_learned_potentials": {"cell_angstrom": [10.5, 10.5, 29.0], "elements": "O Si O O O Si Si Si Si O O Si O O Si O O Si O O O Si O O O O O Si Si Si O O O O O Si O Si O Si O O O Si Si O O O Si Si O O Si O Si O O O O O O Si O O Si O O O O O O Si Hf O O Hf O Hf O Hf O O Hf O Hf O O O O O Hf Hf Hf O O Hf O O O Hf O Hf O Hf O O O O Hf Hf Hf Hf O Hf O O O Hf O O O O O Hf O Hf O O O O Hf O O O O Hf O O O O O Hf O O O Zr Sc Sc Sc O O Sc O Sc O O O O O O O O O Sc Zr", "tags": "000101101000011110101101111000110100010111000001100111101000011001010111222211211122221111112221221122221111221112222112212122111112211121222211111111111111111111111", "positions_angstrom": [[9.705, 2.914, 5.534], [5.353, 4.503, 6.944], [2.316, 9.972, 6.058], [6.318, 3.756, 10.828], [0.91, 6.389, 7.874], [7.882, 2.359, 16.221], [5.121, 0.474, 13.238], [0.956, 6.766, 6.275], [2.173, 7.217, 11.891], [6.154, 0.969, 8.14], [7.594, 1.298, 5.972], [10.492, 2.656, 8.684], [0.578, 3.699, 7.588], [6.37, 6.42, 10.156], [5.154, 2.685, 11.189], [1.531, 7.158, 10.376], [2.182, 10.096, 10.441], [9.18, 1.547, 6.31], [4.899, 9.945, 10.321], [6.654, 5.392, 6.565], [1.452, 3.224, 11.687], [3.55, 9.74, 11.234], [1.204, 1.643, 9.062], [10.477, 0.799, 14.318], [9.288, 3.194, 16.466], [5.725, 1.686, 12.297], [10.259, 5.037, 12.26], [7.882, 5.614, 7.571], [3.874, 9.891, 6.595], [2.011, 6.292, 9.06], [9.748, 8.811, 12.488], [8.872, 6.625, 10.776], [5.508, 2.968, 6.428], [2.637, 5.651, 12.194], [10.183, 0.298, 5.961], [0.75, 9.684, 6.524], [4.953, 0.424, 5.892], [7.774, 7.337, 9.881], [9.308, 1.839, 7.909], [2.565, 4.287, 11.238], [10.076, 10.429, 10.374], [3.944, 3.622, 11.676], [0.666, 5.363, 5.452], [6.073, 1.426, 6.574], [3.725, 6.947, 6.757], [9.153, 5.271, 6.726], [5.13, 4.514, 8.566], [2.33, 4.819, 9.716], [10.347, 3.575, 11.655], [10.303, 4.247, 6.267], [4.221, 5.457, 6.3], [9.947, 3.309, 10.079], [0.949, 0.078, 9.514], [8.409, 0.39, 12.384], [6.335, 4.842, 9.649], [3.804, 10.355, 8.159], [9.548, 2.643, 12.706], [2.442, 7.147, 5.821], [4.506, 8.368, 6.52], [0.769, 9.697, 8.157], [0.193, 8.203, 6.058], [8.999, 9.724, 11.385], [5.92, 9.578, 13.105], [7.91, 7.113, 8.221], [4.909, 0.551, 9.109], [1.256, 7.564, 13.186], [7.689, 4.542, 8.792], [4.558, 1.929, 9.877], [3.37, 6.848, 8.354], [3.632, 0.18, 12.553], [7.865, 8.914, 10.437], [9.097, 1.33, 13.514], [0.88, 6.397, 23.11], [0.872, 2.395, 21.542], [0.88, 4.92, 21.726], [4.378, 1.143, 23.122], [0.591, 0.976, 17.471], [2.586, 0.008, 17.328], [2.63, 5.247, 23.542], [0.932, 2.206, 19.358], [4.202, 3.677, 17.863], [9.558, 1.0, 19.474], [6.127, 3.806, 22.016], [6.13, 10.495, 23.548], [0.876, 1.14, 23.121], [7.876, 10.174, 21.727], [6.211, 1.024, 19.578], [1.322, 4.038, 14.902], [2.688, 8.656, 19.973], [0.705, 6.152, 17.885], [6.001, 4.734, 18.123], [4.248, 2.24, 19.393], [7.878, 6.396, 23.112], [4.374, 7.644, 21.534], [0.878, 10.175, 21.72], [9.692, 4.814, 18.193], [2.627, 2.437, 23.496], [7.873, 2.397, 21.536], [4.317, 6.981, 14.242], [9.756, 10.003, 18.036], [6.13, 7.686, 23.49], [7.877, 1.145, 23.12], [4.379, 10.171, 21.733], [2.628, 3.805, 22.02], [9.815, 3.529, 19.842], [4.583, 0.996, 17.629], [2.572, 0.971, 19.234], [2.546, 6.293, 16.101], [6.128, 9.058, 22.018], [9.627, 9.061, 22.006], [6.058, 10.143, 18.153], [2.579, 5.161, 17.723], [4.58, 6.28, 17.621], [4.378, 6.391, 23.117], [2.622, 7.689, 23.487], [9.62, 2.441, 23.498], [7.874, 7.646, 21.527], [0.967, 7.532, 19.413], [2.59, 3.435, 19.914], [9.629, 5.252, 23.54], [4.377, 4.92, 21.727], [7.844, 3.928, 18.466], [9.628, 7.692, 23.477], [4.355, 7.535, 19.386], [4.374, 2.393, 21.537], [2.626, 9.057, 22.012], [2.706, 6.249, 19.398], [1.032, 9.064, 18.072], [9.506, 6.231, 19.685], [6.233, 6.276, 19.493], [7.917, 7.409, 19.409], [9.629, 10.497, 23.538], [6.128, 5.245, 23.54], [9.632, 8.794, 19.78], [7.798, 1.136, 17.408], [7.908, 2.194, 19.465], [2.623, 10.495, 23.541], [6.069, 8.85, 19.791], [7.877, 4.924, 21.724], [0.88, 7.646, 21.523], [6.125, 2.438, 23.491], [9.626, 3.808, 22.021], [5.878, 3.564, 19.833], [4.285, 8.984, 17.818], [8.052, 1.683, 14.736], [8.082, 7.741, 15.998], [2.886, 5.308, 14.369], [3.954, 7.726, 16.03], [4.544, 2.454, 15.896], [8.146, 6.283, 17.417], [1.029, 3.604, 17.767], [9.533, 6.787, 12.583], [6.183, 8.276, 15.743], [0.685, 9.256, 14.479], [9.718, 8.979, 15.928], [5.037, 0.96, 14.746], [3.464, 8.189, 11.731], [8.01, 7.052, 14.096], [2.57, 1.647, 16.099], [6.513, 3.235, 16.419], [4.132, 4.076, 14.985], [7.848, 8.958, 17.886], [2.366, 9.274, 15.658], [6.018, 7.788, 13.721], [0.751, 2.482, 15.761]]}, "structure_after_r2SCAN": {"cell_angstrom": [10.5, 10.5, 29.0], "elements": "O Si O O O Si Si Si Si O O Si O O Si O O Si O O O Si O O O O O Si Si Si O O O O O Si O Si O Si O O O Si Si O O O Si Si O O Si O Si O O O O O O Si O O Si O O O O O O Si Hf O O Hf O Hf O Hf O O Hf O Hf O O O O O Hf Hf Hf O O Hf O O O Hf O Hf O Hf O O O O Hf Hf Hf Hf O Hf O O O Hf O O O O O Hf O Hf O O O O Hf O O O O Hf O O O O O Hf O O O Zr Sc Sc Sc O O Sc O Sc O O O O O O O O O Sc Zr", "tags": "000101101000011110101101111000110100010111000001100111101000011001010111222211211122221111112221221122221111221112222112212122111112211121222211111111111111111111111", "positions_angstrom": [[9.705, 2.914, 5.534], [5.353, 4.503, 6.944], [2.316, 9.972, 6.058], [6.311, 3.714, 10.835], [0.91, 6.389, 7.874], [7.778, 2.119, 15.943], [5.208, 0.271, 13.132], [0.956, 6.766, 6.275], [2.187, 7.154, 11.812], [6.154, 0.969, 8.14], [7.594, 1.298, 5.972], [10.492, 2.656, 8.684], [0.578, 3.699, 7.588], [6.414, 6.372, 10.218], [5.154, 2.636, 11.204], [1.49, 7.148, 10.334], [2.208, 10.076, 10.412], [9.18, 1.547, 6.31], [4.93, 9.91, 10.279], [6.654, 5.392, 6.565], [1.459, 3.146, 11.585], [3.576, 9.672, 11.174], [1.204, 1.643, 9.062], [10.375, 0.65, 14.091], [9.198, 2.932, 16.169], [5.714, 1.608, 12.289], [10.316, 4.975, 12.249], [7.882, 5.614, 7.571], [3.874, 9.891, 6.595], [2.011, 6.292, 9.06], [9.699, 8.792, 12.432], [8.979, 6.573, 10.628], [5.508, 2.968, 6.428], [2.608, 5.581, 12.034], [10.183, 0.298, 5.961], [0.75, 9.684, 6.524], [4.953, 0.424, 5.892], [7.8, 7.286, 9.854], [9.308, 1.839, 7.909], [2.561, 4.208, 11.112], [10.104, 10.383, 10.337], [3.931, 3.584, 11.654], [0.666, 5.363, 5.452], [6.073, 1.426, 6.574], [3.725, 6.947, 6.757], [9.153, 5.271, 6.726], [5.13, 4.514, 8.566], [2.322, 4.777, 9.617], [10.361, 3.533, 11.608], [10.303, 4.247, 6.267], [4.221, 5.457, 6.3], [9.918, 3.324, 10.045], [0.973, 0.073, 9.496], [8.323, 0.373, 12.14], [6.339, 4.804, 9.657], [3.804, 10.355, 8.159], [9.537, 2.59, 12.615], [2.442, 7.147, 5.821], [4.506, 8.368, 6.52], [0.769, 9.697, 8.157], [0.193, 8.203, 6.058], [8.985, 9.672, 11.277], [5.978, 9.385, 12.838], [7.91, 7.113, 8.221], [4.909, 0.551, 9.109], [1.204, 7.486, 13.035], [7.689, 4.542, 8.792], [4.538, 1.91, 9.886], [3.37, 6.848, 8.354], [3.674, 0.059, 12.52], [7.867, 8.851, 10.369], [9.024, 1.237, 13.302], [0.779, 5.973, 22.734], [0.77, 1.97, 21.166], [0.778, 4.496, 21.35], [4.277, 0.719, 22.746], [0.507, 0.625, 17.118], [2.504, -0.345, 17.01], [2.528, 4.822, 23.166], [0.825, 1.818, 19.012], [4.072, 3.324, 17.528], [9.452, 0.631, 19.117], [6.026, 3.382, 21.64], [6.028, 10.07, 23.173], [0.775, 0.716, 22.746], [7.774, 9.749, 21.352], [6.136, 0.626, 19.236], [1.357, 3.781, 14.712], [2.592, 8.256, 19.597], [0.604, 5.795, 17.478], [5.884, 4.378, 17.779], [4.131, 1.865, 19.052], [7.777, 5.972, 22.737], [4.273, 7.219, 21.159], [0.777, 9.751, 21.345], [9.603, 4.451, 17.841], [2.525, 2.012, 23.121], [7.772, 1.972, 21.161], [4.285, 6.691, 13.896], [9.677, 9.646, 17.692], [6.029, 7.262, 23.114], [7.776, 0.72, 22.745], [4.278, 9.747, 21.358], [2.527, 3.38, 21.645], [9.722, 3.145, 19.476], [4.466, 0.657, 17.335], [2.456, 0.586, 18.915], [2.492, 6.03, 15.739], [6.026, 8.634, 21.642], [9.526, 8.636, 21.631], [5.952, 9.788, 17.8], [2.478, 4.823, 17.304], [4.502, 5.934, 17.258], [4.277, 5.966, 22.741], [2.52, 7.265, 23.112], [9.519, 2.016, 23.122], [7.772, 7.222, 21.152], [0.866, 7.144, 19.032], [2.485, 3.037, 19.568], [9.528, 4.827, 23.164], [4.276, 4.496, 21.351], [7.747, 3.629, 18.176], [9.527, 7.267, 23.102], [4.26, 7.156, 19.009], [4.273, 1.968, 21.161], [2.525, 8.633, 21.637], [2.603, 5.865, 18.994], [0.942, 8.704, 17.722], [9.422, 5.864, 19.323], [6.141, 5.905, 19.152], [7.821, 7.031, 19.035], [9.528, 10.072, 23.162], [6.027, 4.82, 23.165], [9.532, 8.407, 19.408], [7.688, 0.874, 17.071], [7.8, 1.84, 19.093], [2.522, 10.07, 23.165], [5.967, 8.461, 19.412], [7.776, 4.499, 21.349], [0.779, 7.221, 21.148], [6.024, 2.013, 23.116], [9.525, 3.384, 21.645], [5.782, 3.154, 19.464], [4.179, 8.643, 17.464], [7.91, 1.507, 14.446], [7.973, 7.465, 15.675], [2.926, 4.986, 14.081], [3.878, 7.454, 15.669], [4.448, 2.14, 15.65], [8.06, 5.98, 17.057], [0.954, 3.246, 17.447], [9.564, 6.726, 12.444], [6.085, 7.988, 15.395], [0.567, 9.115, 14.227], [9.609, 8.721, 15.619], [5.178, 0.593, 14.682], [3.487, 8.105, 11.621], [7.93, 6.84, 13.754], [2.503, 1.315, 15.769], [6.418, 2.996, 16.142], [4.171, 3.768, 14.711], [7.748, 8.648, 17.538], [2.296, 9.0, 15.331], [5.96, 7.539, 13.352], [0.712, 2.207, 15.495]]}, "run_times": ["melt and quench of 2 cells with the learned potential PET-MAD, 64 runs (165 atoms): 1,986 to 4,777 s each on 4 vCPUs (AMD EPYC, Intel Xeon).", "r²SCAN relaxation, 128 runs (165 atoms): 116 to 967 s each on 16 vCPUs (AMD EPYC, Intel Xeon).", "HSE06 single point, 4 runs (165 atoms): 430 to 681 s each on 16 vCPUs (AMD EPYC)."]}